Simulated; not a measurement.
{"formula": "V3Si0.75Sb0.25", "space_group": "Pm-3n", "property": "random alloy", "of": {"alloy": "V3Si1-xSbx", "x": 0.25}, "method": {"name": "r²SCAN on a special quasirandom cell of 64 atoms, at 0 K and without the entropy of mixing", "program": "The DFT code, and icet 4.0 for the arrangement", "known_error": "We have no test on such alloys, and in our tests on eight alloys of two metals, the mixing energy missed the measured or fitted one by 17 meV per atom on average, and by 48 in Cu–Au."}, "notes": ["The cell holds only 4 Sb atoms, so it is a rough stand-in for a random alloy.", "The distances are means over each shared site's 12 nearest atoms.", "The formation energy is relative to bcc V, diamond Si and rhombohedral Sb."], "structure": {"cell": {"a": 4.739}, "sites": [["V", "6c", 0.25, 0, 0.5], [{"Si": 0.75, "Sb": 0.25}, "2a", 0, 0, 0]], "relaxed_in": "r²SCAN", "starting_structure": "one between the relaxed V3Si and V3Sb, both begun in the structure of V3Si, which is a measured one from the Crystallography Open Database"}, "values": {"mixing_energy_meV_per_atom": 6.8, "interaction_parameter_eV_per_shared_site": 0.145, "formation_energy_eV_per_atom": -0.445, "net_spin_moment_μB_per_atom": 0.0, "density_g_per_cm3": 6.37, "volume_Å3_per_atom": 13.31, "volume_above_vegards_law_percent": 0.3, "mean_nearest_neighbour_distances_Å": {"V–Si": 2.62, "V–Sb": 2.73}}, "ground_state": {"method": "r²SCAN", "program": "dft", "energy_above_hull_meV_per_atom": 7}, "notes_on_the_results": {"notes": ["The mixing energy takes the end members on the cell's own k-points, and would be 6.7 meV per atom with them on their usual meshes. In our tests on small cells of metals, the k-points left errors of up to 4 meV per atom in the mixing energy.", "The cell's spins were started in the ferromagnetic order that was found for V3Si. No other start was tried, so a lower state may exist, and a real alloy's spins may be disordered. The mixing energy is taken from each end member's own lowest state, which for V3Sb has no moments.", "The cell ended with next to no moment.", "The structure is the supercell's average, in V3Si's symmetry, and the atoms lie up to 0.16 Å from its sites. A learned potential took the relaxation's first steps, and DFT finished it."]}, "run_times": {"this_property": ["r²SCAN single point, 11 runs (8 atoms): from 5 s (500 k-points, light settings) to 45 s (500 k-points, spin-polarised, light settings) on 4 vCPUs, summing to 2.8 min.", "r²SCAN single point, 3 runs (16 atoms, spin-polarised, light settings): from 6 s (6×6×6 k-mesh) to 16 s (250 k-points) on 16 vCPUs (AMD EPYC), summing to 32 s.", "r²SCAN relaxation (8 atoms, 500 k-points, spin-polarised, 4 steps): 4 s on 16 vCPUs (AMD EPYC).", "r²SCAN single point with band energies, 2 runs (8 atoms, 864 k-points, bands at 85 k-points, spin-polarised): 16 to 19 s each on 4 vCPUs (AMD EPYC).", "The learned potential PET-OMat, first guess at the structure, which DFT may not use (8 atoms): 10 s on 4 vCPUs (AMD EPYC).", "r²SCAN single point, 10 runs (8 atoms): from 4 s (432 k-points, light settings) to 57 s (1,200 k-points, spin-polarised) on 4 vCPUs (AMD EPYC), summing to 2.8 min.", "r²SCAN single point, 4 runs: from 10 s (16 atoms, 6×6×6 k-mesh, spin-polarised, light settings) to 3.5 min (64 atoms, 150 k-points) on 16 vCPUs (AMD EPYC), summing to 4.1 min.", "r²SCAN relaxation, 2 runs (8 atoms): 7 s (256 k-points, 4 steps) and 7 s (500 k-points, 2 steps) on 4 vCPUs (AMD EPYC).", "r²SCAN relaxation, 2 runs (64 atoms, 4×4×4 k-mesh, spin-polarised, 5 steps): 8.9 to 13 min each on 16 vCPUs (AMD EPYC).", "r²SCAN single point with band energies (8 atoms, 500 k-points, bands at 85 k-points): 10 s on 4 vCPUs (AMD EPYC).", "The learned potential PET-OMat, relaxations of the shaken end members, with the choice of their supercell (64 atoms): 19 s on 4 vCPUs (AMD EPYC).", "icet and the learned potential PET-OMat, search for a special quasirandom structure, and its relaxation to start DFT from (64 atoms): 26 s on 4 vCPUs (AMD EPYC).", "Together these used 7.5 vCPU-hours.", "Its runs, timed or not, include those on its pure end members."]}}